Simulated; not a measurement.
{"formula": "Ca3Ni7B2", "space_group": "R-3m", "property": "Seebeck coefficient against doping and temperature", "of": {"carriers": "electrons"}, "method": {"name": "Boltzmann equation at a constant relaxation time, on r²SCAN's bands with spin–orbit coupling", "program": "The DFT code and BoltzTraP2 26.3.1", "known_error": "In our tests on six undoped semimetals at 300 K, it had the wrong sign in four, and missed the measured coefficients by 9 to 177 μV/K. In later tests with the DFT code on ScAs and WSi₂, whose bands overlap by over 1 eV, it had the right signs, and missed their small coefficients by up to 7 μV/K. Our only test on a doped crystal whose bands overlap by over 0.1 eV in r²SCAN was Cu₃SbSe₄, which is really a semiconductor, and there it missed measured coefficients by up to 340 μV/K."}, "notes": ["BoltzTraP2 interpolated the bands from 733 k-points that symmetry leaves distinct, and misses further points near the edges by about 8 meV.", "Each mass is that of one parabolic band with as many electrons and the same conductivity or Seebeck coefficient. Those are of the electrons alone, and count the undoped crystal's own among them.", "The values without an axis are for grains of all orientations side by side.", "While one sign of carrier conducts, the coefficient depends on how the relaxation time changes with energy, and not on its length. The second set of values has scattering in proportion to the density of states, which in doped crystals missed measurements by more, nearly always falling short, and sometimes had the wrong sign. Among undoped semimetals it had the measured sign in CoSi, NbP, NbAs, TaAs and ScAs, but on r²SCAN's bands not in Fe₂VAl.", "Doping only moves the Fermi level in the static crystal's bands, which is crude at 10²¹ per cm³. Phonon drag and polarons are left out, and whether the crystal can be so doped or so heated isn't calculated."], "caution": "Some of these results are doubtful; see the notes after them.", "structure": {"cell": {"a": 5.101, "c": 21.094}, "sites": [["Ca", "3a", 0, 0, 0], ["Ca", "6c", 0, 0, 0.1451], ["Ni", "3b", 0, 0, 0.5], ["Ni", "18h", 0.1624, 0.8376, 0.3979], ["B", "6c", 0, 0, 0.3304]], "relaxed_in": "r²SCAN", "starting_structure": "a measured one from the Crystallography Open Database"}, "values": {"net_doping_per_cm3": [1e+18, 1e+19, 1e+20, 1e+21], "seebeck_coefficient_microvolt_per_K": {"300 K": [-20, -20, -21, -27], "600 K": [-24, -24, -26, -32], "900 K": [-20, -20, -21, -26]}, "seebeck_coefficient_with_scattering_by_density_of_states_microvolt_per_K": {"300 K": [0, 0, -2, -14], "600 K": [-9, -9, -9, -10], "900 K": [-14, -14, -13, -9]}, "seebeck_coefficient_by_axis_microvolt_per_K": {"a": {"300 K": [-17, -17, -19, -26], "600 K": [-18, -18, -20, -30], "900 K": [-13, -13, -14, -25]}, "c": {"300 K": [-21, -22, -23, -28], "600 K": [-29, -30, -30, -34], "900 K": [-26, -26, -26, -28]}}, "conductivity_over_relaxation_time_1e18_per_ohm_m_s": {"300 K": [99, 99, 100, 120], "600 K": [110, 110, 110, 120], "900 K": [120, 120, 120, 130]}, "conductivity_over_relaxation_time_by_axis_1e18_per_ohm_m_s": {"a": {"300 K": [65, 66, 67, 80], "600 K": [72, 73, 73, 81], "900 K": [80, 80, 80, 85]}, "c": {"300 K": [170, 170, 170, 210], "600 K": [180, 180, 180, 210], "900 K": [190, 190, 190, 210]}}, "undoped_seebeck_coefficient_microvolt_per_K": {"300 K": -20, "600 K": -24, "900 K": -20}, "undoped_seebeck_coefficient_with_scattering_by_density_of_states_microvolt_per_K": {"300 K": 0, "600 K": -9, "900 K": -14}, "undoped_seebeck_coefficient_by_axis_microvolt_per_K": {"a": {"300 K": -17, "600 K": -18, "900 K": -13}, "c": {"300 K": -21, "600 K": -29, "900 K": -26}}, "undoped_conductivity_over_relaxation_time_1e18_per_ohm_m_s": {"300 K": 99, "600 K": 110, "900 K": 120}, "undoped_conductivity_over_relaxation_time_by_axis_1e18_per_ohm_m_s": {"a": {"300 K": 65, "600 K": 72, "900 K": 80}, "c": {"300 K": 170, "600 K": 180, "900 K": 190}}, "undoped_carriers_of_each_sign_per_cm3": {"300 K": 6.4e+20, "600 K": 8.4e+20, "900 K": 1.2e+21}, "fermi_level_above_the_conduction_band_bottom_eV": {"300 K": [0.21, 0.21, 0.22, 0.27], "600 K": [0.21, 0.21, 0.21, 0.27], "900 K": [0.21, 0.21, 0.21, 0.26]}, "conductivity_mass_in_electron_masses": {"300 K": [0.32, 0.32, 0.33, 0.38], "600 K": [0.38, 0.38, 0.39, 0.44], "900 K": [0.49, 0.49, 0.49, 0.55]}, "seebeck_mass_in_electron_masses": {"300 K": [2.0, 2.0, 2.1, 2.2], "600 K": [1.9, 1.9, 1.9, 1.8], "900 K": [1.7, 1.7, 1.7, 1.6]}, "highest_power_factor_over_relaxation_time_1e10_W_per_m_K2_s": {"300 K": 9.0, "600 K": 13, "900 K": 8.7}, "doping_at_that_power_factor_per_cm3": {"300 K": 1e+21, "600 K": 1e+21, "900 K": 1e+21}, "seebeck_coefficient_at_that_power_factor_microvolt_per_K": {"300 K": -27, "600 K": -32, "900 K": -26}, "overlap_of_these_bands_eV": 0.43}, "ground_state": {"method": "r²SCAN", "program": "dft", "energy_above_hull_meV_per_atom": 0, "magnetic_order": "none"}, "notes_on_the_results": {"notes": ["The undoped crystal's own electrons and holes change the coefficient by 10 μV/K or more up to 10²¹ per cm³ at 300 K, up to 10²¹ at 600 K and up to 10²¹ at 900 K, and the second set's often at heavier doping and lower temperature too. Those values hang on the overlap, and on giving electrons and holes the same relaxation time. r²SCAN can close a real gap. HSE06 gives these bands no gap.", "The bands have an overlap of 0.43 eV, against an overlap of 0.47 eV without spin–orbit coupling. A narrow gap or an overlap can change much with the method, and these results with it.", "Within 0.3 eV of their bottom, the conduction bands have minima at a point near k = (0.31, 0.31, 0) (6 valleys), at the zone-boundary point k = (0, 0, 1.5) (one valley, 0.12 eV higher), at a point near k = (0.13, 0.13, 1.5) (6 valleys, 0.18 eV higher) and at Γ (one valley, 0.27 eV higher). Here k is in the reciprocal axes of the conventional cell. Valleys with a barrier of under 15 meV between them count as one.", "If the real crystal has a gap, even HSE06 may leave it too narrow or closed, since the structure was relaxed without one, which can move the bonds that set it.", "The undoped values hang on the overlap, and the coefficient above all on the assumption that electrons and holes have the same relaxation time.", "The highest power factor is sought among the dopings of 10¹⁷ to 10²¹ per cm³ that give the coefficient the carriers' own sign, and leave the Fermi level within 0.5 eV of the overlap. At 300, 600 and 900 K it is still rising at one of those limits. At 300, 600 and 900 K its coefficient is under 100 μV/K in size, so the carriers' own conduction of heat would leave a poor thermoelectric."]}, "run_times": {"this_property": ["r²SCAN+SOC single point with band energies, 6 runs (12 atoms, 320 k-points): from 17 s (bands at 35 k-points) to 56 s (bands at 206 k-points) on 16 vCPUs (AMD EPYC), summing to 4.0 min.", "BoltzTraP2, band interpolation and Boltzmann transport (12 atoms, 24 bands, 733 irreducible k-points): 28 s on 4 vCPUs (AMD EPYC).", "BoltzTraP2, band interpolation and search for valleys (12 atoms, 24 bands, 733 irreducible k-points): 18 s on 4 vCPUs (AMD EPYC).", "Together these used 68 vCPU-minutes."]}}